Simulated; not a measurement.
{"formula": "Ca2Au2Zn3", "space_group": "C2/m", "property": "orbital make-up of the electronic states", "method": {"name": "r²SCAN, with Löwdin's projections of the states", "program": "our DFT code", "known_error": "In our tests on 61 crystals, our DFT code and VASP agreed within 0.05 eV on a centre and 1 point on a share nine times in ten, but another choice of orbitals often changes a share by 10 to 60% of itself, and typically moves a centre by 0.1 eV, or by 0.3 for an early metal's d and 0.7 for a metal's p."}, "notes": ["Our DFT code projects the states on free atoms' orbitals, made orthogonal by Löwdin's method, and our own script averages over energy, so counts and shares are approximate.", "A shell's centre is the mean energy of the middle 80% of its filled states, over all its element's atoms, and its marks are the means around their 10% and 90% points. Its count includes its share of the bonds, so a formally empty shell has one too.", "In our tests against measurement (in arXiv:1505.05245 and arXiv:2007.11150), r²SCAN put the d states of Zn and Cd 1.6 to 3.2 eV too high.", "Energies are from the Fermi level, and states are counted down to −12 eV, or −17 for Zn 3d. A shell may have gaps between its marks, so its centre is a mean and needn't be a level. Weight in a distant band can pull a mark far out, and the centre too.", "Densities of states are of both spins, and are converged to about 5%, except beside narrow peaks and in dips. Those at the Fermi level are averaged over about 0.1 eV, so beside a steep edge they take in its tail.", "The empty d shell of Ca is projected on for the shares, and not for the counts.", "The d shell of Ca is wide enough to take in part of the neighbours' states, so its weight at the Fermi level can be too high.", "These states are calculated without spin–orbit coupling, which would split Au 5d."], "caution": "Some of these results are doubtful; see the notes after them.", "values": {"filled_shells": {"Au 5d": {"electrons_per_atom": 9.8, "centre_eV": -5.02, "lower_mark_eV": -6.2, "upper_mark_eV": -4.2}, "Zn 3d": {"electrons_per_atom": 10.0, "centre_eV": -7.5, "lower_mark_eV": -7.8, "upper_mark_eV": -7.0}}, "states_at_the_fermi_level_per_eV_per_atom": 0.41, "mean_states_per_eV_per_atom_in_ranges_from_the_fermi_level": {"−1.5 to 0 eV": 0.34, "−0.3 to 0 eV": 0.41, "0 to 0.3 eV": 0.44, "0 to 1.5 eV": 0.45}, "shares_at_the_fermi_level_percent": {"Ca 3d": 32, "Au 5d": 3, "Zn 3d": 1, "the rest": 65}, "states_at_the_fermi_level_per_eV_per_atom_of_its_element": {"Ca 3d": 0.46, "Au 5d": 0.041, "Zn 3d": 0.006}}, "structure": {"cell": {"a": 10.24, "b": 4.377, "c": 6.851, "beta": 113.07}, "sites": [["Ca", "4i", 0.3514, 0, 0.233], ["Au", "4i", 0.3597, 0, 0.7801], ["Zn", "2a", 0, 0, 0], ["Zn", "4i", 0.113, 0, 0.4299]], "relaxed_in": "r²SCAN", "starting_structure": "a calculated one from the Alexandria database"}, "ground_state": {"method": "r²SCAN", "program": "our DFT code", "energy_above_hull_meV_per_atom": 47, "magnetic_order": "none"}, "notes_on_the_results": {"notes": ["Within 1.5 eV of the Fermi level the density of states, per eV and atom and averaged over about 0.1 eV, is highest (0.52) at +0.95 eV. Within 1.5 eV of the Fermi level it is lowest (0.26) at −1.00 eV.", "The rest of the states lies in shells that aren't named, such as most elements' outer s, or in no orbital, as between the atoms. At the Fermi level it is so large that the named shells are a poor description. Most metals' empty p shells aren't projected on, so their neighbours' counts and shares take in part of that weight."]}, "run_times": {"this_property": ["Our DFT code, r²SCAN single point with density of states, 2 runs (7 atoms, 486 k-points, 3,179-point k-mesh for the density of states): 35 to 37 s each on 16 vCPUs (AMD EPYC).", "Of these, the runs added for the analysis of the shells (methods run: r²SCAN) used 9.3 vCPU-minutes.", "Of these, the runs added for the analysis of the Fermi level (methods run: r²SCAN) used 9.9 vCPU-minutes.", "A calculation may also rest on runs that weren't added for it."]}}